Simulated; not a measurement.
{"formula": "NaTl2CrF6", "space_group": "Fm-3m", "property": "lattice thermal conductivity", "of": {"temperature_K": 600}, "method": {"name": "the phonons' Boltzmann equation with three-phonon, four-phonon and isotope scattering but none by spins, and wave-like tunnelling between branches, on forces from r²SCAN+U", "program": "The DFT code, phono3py 4.13 and FourPhonon 1.3, with our own scripts for the force constants", "known_error": "In our tests near 300 K, some in PBEsol, crystals that were too anharmonic for this method or had imaginary modes came out at 0.3 to 4 times the measured value."}, "notes": ["The crystal is taken as perfectly ordered, and any mixing of its elements on one kind of site, as in a solid solution, would usually lower the conductivity, and greatly if their masses differ widely.", "The forces are those of the ferromagnetic state that was calculated, at 0 K. Heat that the spins carry is left out, and so is their scattering of phonons. That scattering would lower the lattice's part, above all where the spins are disordered. In our test at 300 K, MnF₂, MnO and MnTe, and NiO and Fe₂O₃ with a U, came out at 0.7 to 1.4 times their measured conductivities, but Cr₂O₃ at 3.4 times.", "Wavevectors q are in the reciprocal axes of the conventional cell.", "The vibrations are calculated without spin–orbit coupling, which can shift them with such heavy atoms.", "The remaining notes are on the crystal's structure and ground state.", "In our tests on five chlorides and bromides, the gap in r²SCAN with a U was up to 1.5 eV too narrow. We have tested no fluoride, whose gap may be several eV too narrow.", "r²SCAN+U can choose the wrong magnetic order, or give one to a crystal that really has none."], "caution": "Some of these results are doubtful; see the notes after them.", "structure": {"cell": {"a": 8.418}, "sites": [["Na", "4a", 0, 0, 0], ["Tl", "8c", 0.25, 0.25, 0.25], ["Cr", "4b", 0.5, 0.5, 0.5], ["F", "24e", 0.2717, 0, 0]], "relaxed_in": "r²SCAN+U (U = 1 eV on Cr)", "starting_structure": "a calculated one from the Open Quantum Materials Database"}, "values": {"conductivity_W_per_m_K": null}, "ground_state": {"method": "r²SCAN+U", "program": "dft", "energy_above_hull_meV_per_atom": 0, "magnetic_order": "ferromagnetic", "kind_of_order_is_decided_in_this_method": false}, "notes_on_the_results": {"notes": ["The conductivity isn't settled, since at 600 K the calculated widths of its phonons are on average 23.5% of their frequencies, counting none as over 100%, and we trust this perturbation theory only up to 8%. Without four-phonon scattering, whose calculated rates are unsure once they are so high, the mean width would be 6.3%. The fitted force constants give no imaginary phonon.", "The solution itself came to 0.63 W/(m K), as a mean over directions. That and the figures below may be far off, and count as no values. In our tests, crystals that were too anharmonic mostly came out at 0.4 to 0.9 times their measured conductivities, but CuI at 4 times. The force constants were fitted to the forces in 52 randomly displaced supercells, with Born charges found by perturbation theory with PBEsol+U, on the crystal as relaxed in that, with a U of 2.8 eV on Cr.", "The heat capacity is 2.69 MJ/(m³ K). In displacements as large as classical thermal motion's, the cubic forces are 27% of the harmonic ones. The strongest bonds set that figure, which says little of a loosely held atom. Over all the modes, most of which carry little heat, the phonons' widths are on average 23.5% of their frequencies, and would be 6.3% without four-phonon scattering. Four-phonon collisions make 46% of the scattering of those that carry the heat.", "Half of the heat is carried by phonons below 29 cm⁻¹, and nine tenths below 256, in a spectrum that reaches 554 and whose widest gap runs from 314 to 425. Half is carried by free paths of over 4.4 nm, in modes that hold 0.61% of the heat capacity. Half is carried by phonons that are faster than 1.6 km/s, and half by those that live longer than 2.8 ps. These medians follow whichever modes still carry the heat, so more scattering can raise them.", "By frequency, in steps of 50 cm⁻¹ from zero, the shares of the heat are 65, 9, 6, 1, 8 and 7%, with 5% above 300. By branch, counted from the lowest at each wavevector, the first 6 carry 18, 22, 24, 1, 1 and 4%, and the other 24 together 30%.", "These are the 8 modes with the largest shares of the heat on this mesh of 729 wavevectors, each with its number of equivalent wavevectors, its frequency, speed and lifetime, and their joint share: branch 3 at q = (1/9, 1/9, 1/9), ×8, 25 cm⁻¹, 3.1 km/s, 6.0 ps, 11.0%; branch 3 at q = (2/9, 0, 0), ×6, 30 cm⁻¹, 3.0 km/s, 6.2 ps, 7.5%; branch 1 at q = (1/9, 1/9, 1/9), ×8, 14 cm⁻¹, 1.7 km/s, 11 ps, 6.4%; branch 2 at q = (1/9, 1/9, 1/9), ×8, 14 cm⁻¹, 1.7 km/s, 11 ps, 6.4%; branch 2 at q = (2/9, 2/9, 0), ×12, 23 cm⁻¹, 1.5 km/s, 7.1 ps, 3.6%; branch 2 at q = (1/3, 1/9, 1/9), ×24, 25 cm⁻¹, 1.4 km/s, 4.2 ps, 3.5%; branch 2 at q = (2/9, 0, 0), ×6, 15 cm⁻¹, 1.6 km/s, 7.7 ps, 2.5%; branch 1 at q = (2/9, 0, 0), ×6, 15 cm⁻¹, 1.6 km/s, 7.7 ps, 2.5%. The modes nearest Γ also stand for the longer waves that the mesh misses, so their shares, and those of the lowest frequencies, depend on the mesh. The four-phonon rates are sampled at random, so the lifetime and share of a mode that is scattered mostly that way can be far off.", "It would be 51% higher without four-phonon scattering, the same with one isotope of each element, and the same by relaxation times. Tunnelling between modes gives 55% of it, or 0.35 W/(m K), which is left out of the shares of the heat above. Our own correction for the longest sound waves, which phono3py's mesh samples poorly, gives 8% of the conductivity. In grains of 100 nm, whose walls scatter every phonon, it is 0.61 W/(m K), or 97% as much. That includes 0.35 W/(m K) of tunnelling, which was calculated again with the walls' scattering added to the modes' widths. Of the heat in those grains, tunnelling aside, half is carried below 31 cm⁻¹ and nine tenths below 258, and the lowest three branches carry 61%. Tunnelling isn't calculated again for the mean values without four-phonon scattering and with one isotope of each element, but is held at 0.35 W/(m K).", "By the fitted force constants, the lowest optical mode at Γ is 50 cm⁻¹, with 100% of its kinetic energy on Tl; and the lowest mode of the waves that double the cell, at X, is 36 cm⁻¹, moving the atoms mostly along the wavevector, with 100% of its kinetic energy on Tl. Under 40 cm⁻¹ the fit can be off by tens of cm⁻¹, and can hide a weak instability. A mode can be low because its atoms are heavy, so these shares needn't show which atom is held most loosely.", "At 600 K its phonons are strongly damped. Heat then also shifts their frequencies, which is left out, and can change the value by a third or more.", "A separate calculation of its harmonic spectrum, by frozen waves, found no imaginary mode at its own wavevectors.", "The remaining notes are on the crystal's structure and ground state.", "The magnetic order is undecided, since the lowest states are too close to rank with confidence.", "The gap depends on the order: in r²SCAN+U and on the same k-points, another state, with opposed spins and no net moment, has a gap that is 0.17 eV wider."]}, "run_times": {"this_property": ["Drawing of randomly displaced supercells: 1 s on 4 vCPUs (AMD EPYC).", "r²SCAN+U single point, 40 runs (spin-polarised): from 7 s (50 atoms, 4 k-points) to 34 s (50 atoms, 9 k-points) on 16 vCPUs, summing to 8.5 min.", "r²SCAN+U single point, 16 runs (spin-polarised): from 15 s (40 atoms, 4 k-points) to 52 s (30 atoms, 2×2×2 k-mesh) on 4 vCPUs, summing to 8.9 min.", "PBEsol+U single point (10 atoms, 4×4×4 k-mesh, spin-polarised): 7 s on 4 vCPUs (AMD EPYC).", "PBEsol+U relaxation, 2 runs (10 atoms, spin-polarised): 8 s (4×4×4 k-mesh, 5 steps) and 14 s (7×7×7 k-mesh, 2 steps) on 4 vCPUs (AMD EPYC).", "PBEsol+U single point with band energies, 2 runs (10 atoms, 7×7×7 k-mesh, spin-polarised): 7 s (bands at 11 k-points) and 10 s (bands at 33 k-points) on 4 vCPUs (AMD EPYC).", "PBEsol+U DFPT permittivity and Born charges with their ground state (10 atoms, 4×4×4 k-mesh, further k-points of its own for the field's response, spin-polarised): 19 s on 4 vCPUs (AMD EPYC).", "phono3py and FourPhonon, phonon Boltzmann transport with three-phonon scattering and randomly sampled four-phonon processes, after a fit of force constants to given forces (10 atoms, 729 three-phonon q-points): 43 s on 16 vCPUs (AMD EPYC).", "Together these used 3.1 vCPU-hours."]}}